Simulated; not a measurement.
{"formula": "HfVO4", "space_group": "C2/m", "property": "Raman spectrum", "method": {"name": "harmonic modes at Γ, from force constants by displacements in r²SCAN+U, and Raman tensors by perturbation theory in PBEsol, with Placzek's formula for a powder's areas at 532 nm and 300 K, off resonance", "program": "The DFT code, with our own scripts for the modes, their symmetries and their areas", "known_error": "In our tests on 11 magnets with a gap, ten of them with a U, half of 62 measured Raman lines were met within 1.2%, and nine in ten within 3.8%."}, "notes": ["Strongest means of largest area. Widths aren't calculated, and a narrow line may stand taller.", "At third order the DFT code takes a magnet only in a GGA without a U, whose gap is usually far too narrow, and the response may then be several times too large.", "Only a few kinds of bond are examined in naming a mode's motion, so it may also stretch others.", "Scattering by magnons is left out.", "The values leave out spin–orbit coupling.", "The remaining notes are on the crystal's structure and ground state.", "r²SCAN+U can choose the wrong magnetic order, or give one to a crystal that really has none.", "A U can give moments to a compound with one d electron that really has none, as it does the metal SrVO₃, and VO₂, whose ions really pair."], "caution": "Some of these results are doubtful; see the notes after them.", "structure": {"cell": {"a": 12.716, "b": 3.86, "c": 6.651, "beta": 107.37}, "sites": [["Hf", "4i", 0.105, 0, 0.2097], ["V", "4i", 0.1952, 0, 0.7931], ["O", "4i", 0.0605, 0, 0.8788], ["O", "4i", 0.1287, 0, 0.5346], ["O", "4i", 0.265, 0, 0.1409], ["O", "4i", 0.3465, 0, 0.7681]], "relaxed_in": "r²SCAN+U (U = 1 eV on V)", "starting_structure": "a calculated one from the Alexandria database"}, "values": {"lines_allowed_by_symmetry": 18, "strongest_line_cm-1": null, "strongest_line_percent_of_area": null, "strongest_line_efficiency_1e-9_per_cm_per_sr": null, "total_efficiency_1e-9_per_cm_per_sr": null, "lines": [{"frequency_cm-1": 85, "symmetry": "Bg", "area_percent_of_strongest": null, "kinetic_energy_and_motion": "Hf 88%"}, {"frequency_cm-1": 95, "symmetry": "Ag", "area_percent_of_strongest": null, "kinetic_energy_and_motion": "Hf 82%"}, {"frequency_cm-1": 130, "symmetry": "Ag", "area_percent_of_strongest": null, "kinetic_energy_and_motion": "O 48%, Hf 41%"}, {"frequency_cm-1": 159, "symmetry": "Bg", "area_percent_of_strongest": null, "kinetic_energy_and_motion": "O 56%, V 39%"}, {"frequency_cm-1": 181, "symmetry": "Ag", "area_percent_of_strongest": null, "kinetic_energy_and_motion": "O 43%, Hf 32%, V 25%"}, {"frequency_cm-1": 207, "symmetry": "Bg", "area_percent_of_strongest": null, "kinetic_energy_and_motion": "O 99%"}, {"frequency_cm-1": 259, "symmetry": "Bg", "area_percent_of_strongest": null, "kinetic_energy_and_motion": "V 53%, O 45%"}, {"frequency_cm-1": 265, "symmetry": "Ag", "area_percent_of_strongest": null, "kinetic_energy_and_motion": "O 68%, V 25%"}, {"frequency_cm-1": 306, "symmetry": "Ag", "area_percent_of_strongest": null, "kinetic_energy_and_motion": "V 39%, O 37%, Hf 24%"}, {"frequency_cm-1": 360, "symmetry": "Ag", "area_percent_of_strongest": null, "kinetic_energy_and_motion": "O 63%, V 27%"}, {"frequency_cm-1": 410, "symmetry": "Ag", "area_percent_of_strongest": null, "kinetic_energy_and_motion": "O 87%"}, {"frequency_cm-1": 455, "symmetry": "Ag", "area_percent_of_strongest": null, "kinetic_energy_and_motion": "O 82%, V 18%"}, {"frequency_cm-1": 501, "symmetry": "Ag", "area_percent_of_strongest": null, "kinetic_energy_and_motion": "O 96%; stretches V–O"}, {"frequency_cm-1": 515, "symmetry": "Bg", "area_percent_of_strongest": null, "kinetic_energy_and_motion": "O 96%"}, {"frequency_cm-1": 541, "symmetry": "Ag", "area_percent_of_strongest": null, "kinetic_energy_and_motion": "O 93%"}, {"frequency_cm-1": 659, "symmetry": "Bg", "area_percent_of_strongest": null, "kinetic_energy_and_motion": "O 97%"}, {"frequency_cm-1": 700, "symmetry": "Ag", "area_percent_of_strongest": null, "kinetic_energy_and_motion": "O 94%; stretches V–O"}, {"frequency_cm-1": 900, "symmetry": "Ag", "area_percent_of_strongest": null, "kinetic_energy_and_motion": "O 84%, V 16%; stretches V–O"}], "optical_modes_by_where_symmetry_allows_them": {"Raman": "12Ag + 6Bg", "infrared": "5Au + 10Bu"}, "mean_electronic_permittivity_in_PBEsol": null}, "ground_state": {"method": "r²SCAN+U", "program": "dft", "energy_above_hull_meV_per_atom": 48, "magnetic_order": "ferromagnetic", "kind_of_order_is_decided_in_this_method": false}, "notes_on_the_results": {"notes": ["Those differ slightly, which adds to the error of any difference between the runs, and can by itself fail a check.", "The program's own bound on the numerical error of the Raman tensors, in PBEsol, stayed over a quarter of their largest entry on the meshes that were tried. That happens where the bands are light and the gap is narrow, and here the gap on the k-mesh is about 0.3 eV. So the lines' areas, the permittivity and any longitudinal frequency are unsettled, and nothing that rests on them counts as a value.", "By the unsettled areas, the line of largest area, at 900 cm⁻¹ and of symmetry Ag, has an efficiency of 380136 × 10⁻⁹ per cm and steradian, and 27% of the area of all the lines. Together, they have 1420224 × 10⁻⁹ per cm and steradian.", "The line at 700 cm⁻¹ is 81% as strong as the strongest, so a small error could make them change places.", "In the vibration at 900 cm⁻¹, with the largest move of an atom taken as 0.1 Å, the first-order changes of length include +0.02 to +0.13 Å for V–O (1.67 to 1.98 Å long, and changing most at 1.67) and −0.09 to −0.01 Å for Hf–O (2.01 to 2.22 Å long, and changing most at 2.09).", "For the three strongest lines by the unsettled areas, the sites with at least 15% of the kinetic energy are: O2 (72%) and V (16%) in the Ag line at 900 cm⁻¹; O1 (86%) in the Ag line at 700 cm⁻¹; O4 (46%) and V (25%) in the Ag line at 265 cm⁻¹. An element's sites are numbered in the structure's order.", "The Raman tensors hadn't settled with the k-points and the real-space grids. The DFT code bounds their error by 42% of the largest entry, and a strength goes as their square.", "With a least direct gap of only 0.36 eV in PBEsol, the Raman strengths are rough, and in our test a gap of 1.2 eV gave ZnO the wrong strongest line. They grow fast as a gap narrows, so any error in the gap shows in them, and a laser of 2.33 eV that is near the real gap, or above it, gives other strengths, by resonance.", "A separate calculation of its harmonic spectrum, by frozen waves, found no imaginary mode at its own wavevectors.", "The remaining notes are on the crystal's structure and ground state.", "The magnetic order is undecided, since the lowest states are too close to rank with confidence.", "The gap depends on the order: in r²SCAN+U and on the same k-points, another state, with opposed spins and no net moment, has a gap that is 0.19 eV wider."]}, "run_times": {"this_property": ["r²SCAN+U finite-difference Γ-point phonons with their ground state (12 atoms, 144 k-points, spin-polarised): 6.8 min on 16 vCPUs (AMD EPYC).", "PBEsol single point (12 atoms, 72 k-points, spin-polarised): 11 s on 4 vCPUs (AMD EPYC).", "PBEsol DFPT Raman tensors and χ⁽²⁾ with their ground state, 2 runs (12 atoms, 1,152-point k-mesh for the field's response in a reduced basis, spin-polarised): 72 min (144 k-points) and 86 min (320 k-points) on 32 vCPUs (AMD EPYC).", "PBEsol single point, 2 runs (12 atoms, spin-polarised): 11 s (72 k-points) and 31 s (240 k-points) on 4 vCPUs (AMD EPYC).", "PBEsol single point with band energies, 3 runs (12 atoms, 240 k-points, spin-polarised): from 15 s (bands at 15 k-points) to 27 s (bands at 242 k-points) on 16 vCPUs (AMD EPYC), summing to 61 s.", "Together these used 86 vCPU-hours."]}}